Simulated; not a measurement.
{"material": "Li(110) on Pd-ended PdCoO₂(0001) (delafossite structure)", "family": "metal films on ceramics with which they would react", "design": {"metal": "Li(110)", "substrate": "PdCoO2(0001):Pd"}, "interface": "Li(110) on Pd-ended PdCoO₂(0001) (delafossite structure)", "metal_structure": "bcc", "model": "A clean film on a clean face, at 0 K. It is strained to a common cell with at least six of its atoms to a layer, and never to a smaller one or a multiple of that, even where the two lattices match, so it usually meets the face at many different sites. The work of adhesion is the work to part them, or twice the metal's surface energy if that is less. The contact angle follows from it by the Young–Dupré equation.", "method": "r²SCAN+rVV10 with PAW at 450 eV, in the DFT code. The learned potential PET-MAD searched for the face's reconstruction and the film's placing, and DFT relaxed the lowest that it found, with the ceramic's lower half held and the film's outer layers rigid. There is no dipole correction. Each material's crystal and surface energy, and an insulator's band edges, were calculated once beforehand, and aren't among this design's timed runs.", "check_against_measurements": {"summary": "This method failed its check. On 45 pairs that would react, changes in the work of adhesion were 1.3 J/m² from those of liquid drops, mostly read at second hand, where 0.45 was allowed and predicting none gives 0.94. Under half of the large changes had the right sign. The drops' works were divided by 0.78, for temperature. A real drop lies on the products of its reaction, while this film lies on the unreacted crystal. The angle was not scored, and the height and any barrier are unchecked.", "properties": {}}, "warnings": ["This face's ending names its highest atoms, or an ionic crystal's highest cation, which needn't make up its whole outer plane."], "caution": "Some of these results are doubtful; see the notes after them.", "work_of_adhesion_J_per_m2": 1.1, "work_to_part_J_per_m2": 3.07, "work_to_part_before_sides_relax_J_per_m2": 3.21, "work_to_part_by_PET_MAD_J_per_m2": 2.65, "given_back_as_sides_relax_J_per_m2": {"film": 0.02, "ceramic": 0.12}, "contact_angle_degrees": 0, "metal_surface_energy_J_per_m2": 0.55, "ceramic_surface_energy_mean_of_both_faces_J_per_m2": 2.5, "first_layer_above_highest_ceramic_atom_angstrom": 1.87, "first_layer_to_nearest_ceramic_atom": {"Li–Pd": {"least_angstrom": 2.42, "mean_angstrom": 2.44, "film_atoms": 8, "film_atoms_near_the_least": 8, "near_means_within_angstrom": 0.35}, "Li–O": {"least_angstrom": 4.28, "mean_angstrom": 4.29, "film_atoms": 8, "film_atoms_near_the_least": 8, "near_means_within_angstrom": 0.35}, "Li–Co": {"least_angstrom": 5.02, "mean_angstrom": 5.11, "film_atoms": 8, "film_atoms_near_the_least": 8, "near_means_within_angstrom": 0.35}}, "in_the_top_angstrom_of_a_cell_of_the_bare_face": "1 Pd", "area_angstrom2": 68.6, "film_principal_strains": [0.0124, -0.008], "angle_as_laid_between_film_shortest_in_plane_bond_and_face_shortest_repeat_degrees": 5.8, "k_mesh": [5, 2, 1], "crystals": ["PdCoO₂ is indexed in R-3m, with a = 2.814 Å, c = 17.721 Å, as DFT relaxed it. It started from the Materials Project's entry mp-18919, which PET-MAD relaxed first."], "structure_relaxed_by_PET_MAD": {"cell_angstrom": [[0.0, 4.873, 0.0], [-14.068, 0.0, 0.0], [0.0, 0.0, 30.167]], "elements": ["Pd", "Pd", "Pd", "Pd", "Pd", "Pd", "Pd", "Pd", "Pd", "Pd", "O", "O", "O", "O", "O", "O", "O", "O", "O", "O", "Co", "Co", "Co", "Co", "Co", "Co", "Co", "Co", "Co", "Co", "O", "O", "O", "O", "O", "O", "O", "O", "O", "O", "Pd", "Pd", "Pd", "Pd", "Pd", "Pd", "Pd", "Pd", "Pd", "Pd", "O", "O", "O", "O", "O", "O", "O", "O", "O", "O", "Co", "Co", "Co", "Co", "Co", "Co", "Co", "Co", "Co", "Co", "O", "O", "O", "O", "O", "O", "O", "O", "O", "O", "Li", "Li", "Li", "Li", "Li", "Li", "Li", "Li", "Li", "Li", "Li", "Li", "Li", "Li", "Li", "Li", "Li", "Li", "Li", "Li", "Li", "Li", "Li", "Li", "Li", "Li", "Li", "Li", "Li", "Li", "Li", "Li"], "positions_angstrom": [[-11.277, 1.574, 15.392], [-9.88, 3.901, 15.435], [-8.455, 1.434, 15.45], [-7.018, 3.882, 15.453], [-5.616, 1.521, 15.41], [-4.227, 4.108, 15.398], [-2.835, 1.795, 15.434], [-1.42, 4.271, 15.454], [-14.054, 1.818, 15.447], [-12.663, 4.166, 15.404], [-11.258, 1.625, 13.238], [-9.851, 4.056, 13.254], [-8.444, 1.617, 13.257], [-7.037, 4.055, 13.257], [-5.629, 1.623, 13.245], [-4.222, 4.065, 13.24], [-2.816, 1.635, 13.254], [-1.409, 4.076, 13.259], [-14.072, 1.637, 13.257], [-12.666, 4.067, 13.242], [-12.668, 2.441, 12.31], [-11.257, 4.873, 12.308], [-9.849, 2.434, 12.312], [-8.444, 4.87, 12.318], [-7.04, 2.434, 12.316], [-5.634, 4.872, 12.31], [-4.224, 2.439, 12.31], [-2.816, 4.882, 12.314], [-1.411, 2.448, 12.319], [-14.074, 4.883, 12.316], [-12.665, 0.816, 11.35], [-11.255, 3.249, 11.349], [-9.847, 0.81, 11.351], [-8.443, 3.247, 11.353], [-7.04, 0.81, 11.352], [-5.633, 3.248, 11.35], [-4.224, 0.814, 11.35], [-2.815, 3.256, 11.352], [-1.409, 0.823, 11.354], [-0.005, 3.258, 11.352], [-12.662, 0.812, 9.357], [-11.255, 3.249, 9.357], [-9.848, 0.812, 9.357], [-8.441, 3.249, 9.357], [-7.034, 0.812, 9.357], [-5.627, 3.249, 9.357], [-4.221, 0.812, 9.357], [-2.814, 3.249, 9.357], [-1.407, 0.812, 9.357], [0.0, 3.249, 9.357], [-12.656, 0.807, 7.378], [-11.249, 3.243, 7.378], [-9.842, 0.807, 7.378], [-8.435, 3.243, 7.378], [-7.028, 0.807, 7.378], [-5.622, 3.243, 7.378], [-4.215, 0.807, 7.378], [-2.808, 3.243, 7.378], [-1.401, 0.807, 7.378], [-14.063, 3.243, 7.378], [-11.248, 1.618, 6.389], [-9.841, 4.055, 6.389], [-8.434, 1.618, 6.389], [-7.027, 4.055, 6.389], [-5.62, 1.618, 6.389], [-4.214, 4.055, 6.389], [-2.807, 1.618, 6.389], [-1.4, 4.055, 6.389], [-14.061, 1.618, 6.389], [-12.655, 4.055, 6.389], [-12.654, 2.43, 5.5], [-11.248, 4.867, 5.5], [-9.841, 2.43, 5.5], [-8.434, 4.867, 5.5], [-7.027, 2.43, 5.5], [-5.62, 4.867, 5.5], [-4.213, 2.43, 5.5], [-2.807, 4.867, 5.5], [-1.4, 2.43, 5.5], [-14.061, 4.867, 5.5], [-12.02, 2.842, 17.352], [-13.881, 5.145, 17.361], [-15.523, 2.684, 17.373], [-17.23, 5.172, 17.353], [-19.136, 2.902, 17.351], [-20.939, 5.447, 17.366], [-22.555, 3.028, 17.378], [-10.155, 5.429, 17.349], [-10.257, 2.989, 19.797], [-12.024, 5.363, 19.713], [-13.799, 2.874, 19.811], [-15.551, 5.294, 19.846], [-17.314, 2.887, 19.756], [-19.081, 5.38, 19.72], [-20.846, 2.999, 19.817], [-22.586, 5.452, 19.843], [-12.024, 2.946, 22.21], [-13.782, 5.382, 22.21], [-15.541, 2.946, 22.21], [-17.3, 5.382, 22.21], [-19.058, 2.946, 22.21], [-20.817, 5.382, 22.21], [-22.575, 2.946, 22.21], [-10.265, 5.382, 22.21], [-10.265, 2.945, 24.666], [-12.024, 5.382, 24.666], [-13.782, 2.945, 24.666], [-15.541, 5.382, 24.666], [-17.299, 2.945, 24.666], [-19.058, 5.382, 24.666], [-20.817, 2.945, 24.666], [-22.575, 5.382, 24.666]]}, "structure_relaxed_by_DFT": {"cell_angstrom": [[0.0, 4.873, 0.0], [-14.068, 0.0, 0.0], [0.0, 0.0, 30.167]], "elements": ["Pd", "Pd", "Pd", "Pd", "Pd", "Pd", "Pd", "Pd", "Pd", "Pd", "O", "O", "O", "O", "O", "O", "O", "O", "O", "O", "Co", "Co", "Co", "Co", "Co", "Co", "Co", "Co", "Co", "Co", "O", "O", "O", "O", "O", "O", "O", "O", "O", "O", "Pd", "Pd", "Pd", "Pd", "Pd", "Pd", "Pd", "Pd", "Pd", "Pd", "O", "O", "O", "O", "O", "O", "O", "O", "O", "O", "Co", "Co", "Co", "Co", "Co", "Co", "Co", "Co", "Co", "Co", "O", "O", "O", "O", "O", "O", "O", "O", "O", "O", "Li", "Li", "Li", "Li", "Li", "Li", "Li", "Li", "Li", "Li", "Li", "Li", "Li", "Li", "Li", "Li", "Li", "Li", "Li", "Li", "Li", "Li", "Li", "Li", "Li", "Li", "Li", "Li", "Li", "Li", "Li", "Li"], "positions_angstrom": [[-11.28, 1.56, 15.396], [-9.897, 3.891, 15.441], [-8.454, 1.422, 15.462], [-7.004, 3.874, 15.45], [-5.597, 1.513, 15.414], [-4.216, 4.107, 15.394], [-2.839, 1.801, 15.432], [-1.42, 4.284, 15.464], [-14.046, 1.827, 15.45], [-12.667, 4.167, 15.403], [-11.253, 1.63, 13.26], [-9.844, 4.062, 13.276], [-8.44, 1.623, 13.28], [-7.036, 4.06, 13.279], [-5.63, 1.629, 13.267], [-4.217, 4.067, 13.259], [-2.808, 1.633, 13.271], [-1.406, 4.073, 13.277], [-14.071, 1.635, 13.275], [-12.666, 4.067, 13.261], [-12.662, 2.444, 12.314], [-11.25, 4.877, 12.314], [-9.843, 2.439, 12.317], [-8.44, 4.875, 12.321], [-7.037, 2.438, 12.319], [-5.632, 4.876, 12.316], [-4.221, 2.443, 12.314], [-2.81, 4.883, 12.316], [-1.405, 2.446, 12.32], [-14.071, 4.883, 12.318], [-12.661, 0.818, 11.35], [-11.251, 3.253, 11.35], [-9.844, 0.814, 11.351], [-8.44, 3.252, 11.352], [-7.037, 0.814, 11.352], [-5.631, 3.252, 11.35], [-4.222, 0.817, 11.35], [-2.813, 3.256, 11.35], [-1.406, 0.822, 11.351], [-0.001, 3.257, 11.35], [-12.662, 0.812, 9.357], [-11.255, 3.249, 9.357], [-9.848, 0.812, 9.357], [-8.441, 3.249, 9.357], [-7.034, 0.812, 9.357], [-5.627, 3.249, 9.357], [-4.221, 0.812, 9.357], [-2.814, 3.249, 9.357], [-1.407, 0.812, 9.357], [0.0, 3.249, 9.357], [-12.656, 0.807, 7.378], [-11.249, 3.243, 7.378], [-9.842, 0.807, 7.378], [-8.435, 3.243, 7.378], [-7.028, 0.807, 7.378], [-5.622, 3.243, 7.378], [-4.215, 0.807, 7.378], [-2.808, 3.243, 7.378], [-1.401, 0.807, 7.378], [-14.063, 3.243, 7.378], [-11.248, 1.618, 6.389], [-9.841, 4.055, 6.389], [-8.434, 1.618, 6.389], [-7.027, 4.055, 6.389], [-5.62, 1.618, 6.389], [-4.214, 4.055, 6.389], [-2.807, 1.618, 6.389], [-1.4, 4.055, 6.389], [-14.061, 1.618, 6.389], [-12.655, 4.055, 6.389], [-12.654, 2.43, 5.5], [-11.248, 4.867, 5.5], [-9.841, 2.43, 5.5], [-8.434, 4.867, 5.5], [-7.027, 2.43, 5.5], [-5.62, 4.867, 5.5], [-4.213, 2.43, 5.5], [-2.807, 4.867, 5.5], [-1.4, 2.43, 5.5], [-14.061, 4.867, 5.5], [-11.986, 2.863, 17.326], [-13.866, 5.163, 17.336], [-15.521, 2.704, 17.332], [-17.226, 5.195, 17.335], [-19.192, 2.939, 17.333], [-20.942, 5.451, 17.325], [-22.548, 3.03, 17.326], [-10.122, 5.432, 17.33], [-10.245, 2.954, 19.769], [-12.019, 5.357, 19.712], [-13.786, 2.894, 19.764], [-15.544, 5.324, 19.816], [-17.306, 2.903, 19.738], [-19.08, 5.373, 19.713], [-20.848, 2.962, 19.804], [-22.563, 5.409, 19.805], [-12.027, 2.944, 22.192], [-13.786, 5.381, 22.192], [-15.544, 2.944, 22.192], [-17.303, 5.381, 22.192], [-19.061, 2.944, 22.192], [-20.82, 5.381, 22.192], [-22.578, 2.944, 22.192], [-10.268, 5.381, 22.192], [-10.268, 2.944, 24.649], [-12.027, 5.381, 24.649], [-13.786, 2.944, 24.649], [-15.544, 5.381, 24.649], [-17.303, 2.944, 24.649], [-19.061, 5.381, 24.649], [-20.82, 2.944, 24.649], [-22.578, 5.381, 24.649]]}, "work_of_adhesion_is_capped": "The calculated work to part is larger than the metal's own work of cohesion, so the work of adhesion is the latter. The work to part is the interface's, and a margin of under about 0.1 J/m² doesn't settle which would break first.", "notes_on_the_results": {"known_limit": "There is no Hubbard U, and no spin unless the metal is a magnet, so the oxide's metal ions at the cut face may be poorly described. ", "warnings": ["By PET-MAD's energies of known phases, these two would react, by 0.90 eV an atom. This is their contact before any new phase has grown."]}, "run_times": ["search of a film's placings with PET-MAD (112 atoms): 53 s on 16 vCPUs (Intel Xeon).", "r²SCAN+rVV10 relaxation of a slab, 5 runs (32 to 112 atoms): 43 to 187 s each on 16 vCPUs (Intel Xeon)."]}